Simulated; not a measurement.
{"formula": "Fe2Mo3O8", "space_group": "Cmc2_1", "property": "a calculation that gave no result", "of": {"calculation": "the dielectric response"}, "method": {"name": "the dielectric response, for the crystal as relaxed in r²SCAN+U (U = 2.5 eV on Fe and 2.7 eV on Mo)", "program": "dft"}, "notes": ["Perturbation theory here doesn't take r²SCAN+U with spin. So this calculation moves atoms for the vibrations and the Born charges, and takes the electronic permittivity from HSE06, or failing that from PBEsol. It also repeats the whole in PBEsol, for comparison.", "The remaining notes are on the crystal's structure and ground state.", "A U works against bonds between atoms of Mo or W, and favours moments in their place. There are such bonds in this crystal, whose energy above the hull may therefore be much too high, unless the competing phases have them too.", "In our tests on oxides, the gap in r²SCAN with a U missed measured ones by 0.5 eV on average, and was about as often too wide as too narrow.", "r²SCAN+U can choose the wrong magnetic order, or give one to a crystal that really has none.", "With a U, an order of the d orbitals can distort a crystal far more than it really does."], "caution": "The crystal's structure or ground state is in some doubt; see the notes after the results.", "structure": {"cell": {"a": 5.778, "b": 10.014, "c": 10.13}, "sites": [["Fe", "4a", 0, 0.1684, 0], ["Fe", "4a", 0, 0.1685, 0.4403], ["Mo", "4a", 0, 0.3548, 0.7371], ["Mo", "8b", 0.2182, 0.4275, 0.2373], ["O", "4a", 0, 0.0152, 0.8528], ["O", "4a", 0, 0.1654, 0.6345], ["O", "4a", 0, 0.3333, 0.1218], ["O", "4a", 0, 0.4996, 0.3775], ["O", "8b", 0.2342, 0.2449, 0.8471], ["O", "8b", 0.2496, 0.0826, 0.1229]], "relaxed_in": "r²SCAN+U (U = 2.5 eV on Fe and 2.7 eV on Mo)", "starting_structure": "a measured one from the Crystallography Open Database"}, "ground_state": {"method": "r²SCAN+U", "program": "dft", "energy_above_hull_meV_per_atom": 94, "magnetic_order": "antiferromagnetic"}, "notes_on_the_results": {"notes": ["The electrons, or their response, did not reach self-consistency.", "The remaining notes are on the crystal's structure and ground state.", "The crystal's structure is within 0.1 Å of space group P6_3mc.", "The crystal's relaxation began in space group P6_3mc with 26 atoms in the primitive cell, and didn't keep that symmetry.", "Started from a learned potential's guess instead, DFT relaxes the crystal into another form, with space group Cmc2_1 and 12.08 Å³ per atom, which is 5 meV per atom lower, and which the energy above the hull doesn't count."]}, "run_times": {"this_calculation": ["r²SCAN+U finite-difference Γ-point phonons with their ground state, with its SCF unconverged, 2 runs (26 atoms, 48 k-points, spin-polarised): 2.8 to 3.6 h each on 16 vCPUs (AMD EPYC)."]}}